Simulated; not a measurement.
{"formula": "CsAuS3", "space_group": "C2/c", "property": "orbital make-up of the electronic states", "method": {"name": "r²SCAN+rVV10, with Löwdin's projections of the states", "program": "our DFT code", "known_error": "In our tests on 61 crystals, our DFT code and VASP agreed within 0.05 eV on a centre and 1 point on a share nine times in ten, but another choice of orbitals often changes a share by 10 to 60% of itself, and typically moves a centre by 0.1 eV, or by 0.3 for an early metal's d and 0.7 for a metal's p."}, "notes": ["Our DFT code projects the states on free atoms' orbitals, made orthogonal by Löwdin's method, and our own script averages over energy, so counts and shares are approximate.", "A shell's centre is the mean energy of the middle 80% of its filled states, over all its element's atoms, and its marks are the means around their 10% and 90% points. Its count includes its share of the bonds, so a formally empty shell has one too.", "Energies are from the valence-band top, and states are counted down to −12 eV, or −17 for Cs 5p and S 3p. A shell may have gaps between its marks, so its centre is a mean and needn't be a level. Weight in a distant band can pull a mark far out, and the centre too.", "The shares of the highest filled and the lowest empty state are means over any states that are degenerate with them. Those within 0.3 eV can differ, since a flatter band nearby can outweigh that state.", "The rest of the states lies in shells that aren't named, such as most elements' outer s, or in no orbital, as between the atoms. Most metals' empty p shells aren't projected on, so their neighbours' counts and shares take in part of that weight.", "The empty d shell of Cs isn't projected on, so the other atoms' shares take in part of that weight.", "These states are calculated without spin–orbit coupling, which would split Au 5d and Cs 5p.", "The remaining notes are on the crystal's structure and ground state.", "The gap in r²SCAN+rVV10 is typically 20 to 30% too narrow, by our tests."], "structure": {"cell": {"a": 6.199, "b": 13.442, "c": 7.346, "beta": 113.18}, "sites": [["Cs", "4e", 0, 0.1466, 0.25], ["Au", "4e", 0, 0.4197, 0.25], ["S", "4e", 0, 0.814, 0.25], ["S", "8f", 0.2289, 0.4072, 0.07]], "relaxed_in": "r²SCAN+rVV10", "starting_structure": "a calculated one, made by putting other elements into a structure from the Materials Project or the Crystallography Open Database and relaxing it with the learned potential PET-OMat"}, "values": {"filled_shells": {"Cs 5p": {"electrons_per_atom": 6.0, "centre_eV": -7.96, "lower_mark_eV": -8.1, "upper_mark_eV": -7.5}, "Au 5d": {"electrons_per_atom": 9.6, "centre_eV": -3.1, "lower_mark_eV": -4.9, "upper_mark_eV": -1.7}, "S 3p": {"electrons_per_atom": 4.4, "centre_eV": -3.08, "lower_mark_eV": -7.5, "upper_mark_eV": -0.4}}, "shares_within_0.3_eV_of_the_valence_band_top_percent": {"S 3p": 80, "Au 5d": 7, "the rest": 13}, "shares_within_0.3_eV_of_the_conduction_band_bottom_percent": {"S 3p": 66, "Au 5d": 3, "the rest": 31}, "shares_of_the_highest_filled_state_percent": {"S 3p": 71, "Au 5d": 13, "the rest": 16}, "shares_of_the_lowest_empty_state_percent": {"S 3p": 55, "Au 5d": 7, "the rest": 38}}, "ground_state": {"method": "r²SCAN+rVV10", "program": "our DFT code", "energy_above_hull_meV_per_atom": 0, "magnetic_order": "none"}, "notes_on_the_results": {"notes": ["The highest energy at which Cs 5p holds most of the states is −7.82 eV, and the next band begins 1.25 eV above that."]}, "run_times": {"this_property": ["Our DFT code, r²SCAN+rVV10 single point with density of states (10 atoms, 100 k-points, 968-point k-mesh for the density of states): 30 s on 16 vCPUs (Intel Xeon)."]}}